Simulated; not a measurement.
{"formula": "Ba8ZnGa2", "space_group": "C2/m", "property": "electric field gradients and quadrupole couplings", "method": {"name": "r²SCAN", "program": "dft", "known_error": "These runs use the DFT code's usual PAW data, as the ground state did."}, "notes": ["The gradients are for atoms at rest. Vzz is the tensor's principal value of largest size. A coupling is the size of eQVzz/h, for the isotope's tabulated quadrupole moment Q (Stone, IAEA, INDC(NDS)-0833, 2021). A site's number counts its element's sites in the structure's order.", "The gradients are those of the magnetic state, whose order, uneven filling of the orbitals or slight distortion can give a site a gradient or an asymmetry that the structure's symmetry forbids. Where it makes a site's atoms differ, the largest is given. An NQR line leaves out the hyperfine field of that order, which would split it.", "The remaining notes are on the crystal's structure and ground state.", "r²SCAN can give a metal moments that are too large, or that the real one lacks, and can choose the wrong order."], "caution": "Some of these results are doubtful; see the notes after them.", "structure": {"cell": {"a": 21.102, "b": 5.831, "c": 8.161, "beta": 105.92}, "sites": [["Ba", "4i", 0.0968, 0, 0.4407], ["Ba", "4i", 0.167, 0, 0.9634], ["Ba", "4i", 0.2933, 0, 0.6827], ["Ba", "4i", 0.4629, 0, 0.2005], ["Zn", "2a", 0, 0, 0], ["Ga", "4i", 0.311, 0, 0.2882]], "relaxed_in": "r²SCAN", "starting_structure": "a calculated one from the Alexandria database"}, "values": {"sites": {"Ba1": {"Vzz_1e21_V_per_m2": 6.55, "asymmetry": 0.7, "isotope": "137Ba", "quadrupole_coupling_size_MHz": 37.4, "highest_NQR_line_MHz": 20.2}, "Ba2": {"Vzz_1e21_V_per_m2": -2.16, "asymmetry": 0.33, "isotope": "137Ba", "quadrupole_coupling_size_MHz": 12.3, "highest_NQR_line_MHz": 6.28}, "Ba3": {"Vzz_1e21_V_per_m2": -1.18, "asymmetry": 0.14, "isotope": "137Ba", "quadrupole_coupling_size_MHz": 6.72, "highest_NQR_line_MHz": 3.37}, "Ba4": {"Vzz_1e21_V_per_m2": -6.39, "asymmetry": 0.46, "isotope": "137Ba", "quadrupole_coupling_size_MHz": 36.5, "highest_NQR_line_MHz": 18.9}, "Zn": {"Vzz_1e21_V_per_m2": 1.21, "asymmetry": 0.21, "isotope": "67Zn", "quadrupole_coupling_size_MHz": 3.56, "highest_NQR_line_MHz": 1.06}, "Ga": {"Vzz_1e21_V_per_m2": -4.13, "asymmetry": 0.61, "Vzz_axis": "along b", "isotope": "69Ga", "quadrupole_coupling_size_MHz": 17.1, "highest_NQR_line_MHz": 9.05}}}, "ground_state": {"method": "r²SCAN", "program": "dft", "energy_above_hull_meV_per_atom": null, "magnetic_order": "ferromagnetic", "kind_of_order_is_decided_in_this_method": false}, "notes_on_the_results": {"notes": ["At Ba1, Ba2, Ba3, Ba4 and Zn, a coarser mesh of k-points may change the gradient by up to a quarter, or by 0.04 × 10²¹ V/m² where it is small.", "The remaining notes are on the crystal's structure and ground state.", "The magnetic order is undecided, since the lowest states are too close to rank with confidence.", "We don't give the energy above the hull, which is in doubt."]}, "run_times": {"this_property": ["r²SCAN single point with electric field gradients (11 atoms, 450 k-points, spin-polarised): 2.4 min on 16 vCPUs (Intel Xeon).", "r²SCAN single point with electric field gradients on a coarser k-mesh as a check (11 atoms, 200 k-points, spin-polarised): 50 s on 16 vCPUs (Intel Xeon).", "Together these used 52 vCPU-minutes."]}}